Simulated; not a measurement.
{"molecule": "OsS", "what": "The cross section and rate for the ionisation of osmium monosulfide by electrons, with its polarisability, in the gas", "formula": "OsS", "about": "Each species is calculated as one molecule in vacuum, in its lowest form found. Molecules are chosen to fill series, and some have never been made.", "series": ["The ions of MS, in the gas", "The ions of OsSₙ, in the gas"], "method": {"structure": "The lowest form found of the neutral, a quintet, from starts that the learned potential OrbMol-v2 proposed. It was relaxed in ωB97X-D3(BJ), in PySCF.", "cross_section": "The binary-encounter-Bethe (BEB) model of Kim and Rudd (Phys. Rev. A 50, 3954), a formula with no fitted constant, on the binding and kinetic energies of Hartree–Fock orbitals from PySCF 2.15.1. Those are in def2-TZVP. The level with the largest share (97%) of the orbital that ωB97X-D3(BJ)'s ion lacks is moved to ωB97M-V's vertical ionisation energy, as is any that lies above that, and the others keep Hartree–Fock's energies, which are often too deep. The rates depend strongly on those levels, so they're rougher than the peak. It's the total over all the ions that a collision gives, but leaves out excitation followed by autoionisation. Orbitals of like energies are listed together. Atoms beyond Ne have that basis uncontracted, and SBKJC core potentials, after Huo and Kim (Chem. Phys. Lett. 319, 576). Ionisation from those cores is left out.", "on_G₀W₀'s_levels": "The same sum, on ωB97X-D3(BJ)'s orbitals in that basis, with their binding energies from PySCF's G₀W₀ (density-fitted, by analytic continuation), and with no level moved. Each estimates a band of the photoelectron spectrum, without spin–orbit coupling, though beyond about 20 eV a real band often breaks up into satellites. Levels that DFT puts deeper than 40 eV only keep DFT's energies, and are marked so. A level's make-up is Löwdin's, in the free atoms' orbitals. Each spin has levels of its own, which only roughly stand for the ion's multiplets.", "dipole_and_polarisability": "ωB97M-V without its VV10 term, in PySCF, with all electrons in x2c-TZVPPall and diffuse functions. The polarisability is the electronic part alone, from the dipole in small static fields."}, "checks_against_measurements": ["On 1 measured peak cross section of a transition metal's compound, BEB on Hartree–Fock's levels is off by 0.30 Å² (2.0%), but that is too few to judge. BEB on G₀W₀'s levels is off by 9.7%.", "The rates, and the cross sections away from the peak, aren't checked.", "On 23 measured first photoelectron bands of transition metals' compounds (mostly closed shells), G₀W₀ is off by a mean of 0.25 eV (2.6%) and at most 0.7 eV, which passes the limit of 5% that was set beforehand. Their deeper levels aren't checked.", "On 16 measured polarisabilities (of hydrides, halides, three metallocenes and OsO4), ωB97M-V is off by a mean of 0.31 Å³ (3.6%), which passes the limit of 6% that was set beforehand, as do its trends. It had no case like this one, so this counts as unchecked."], "vertical_ionisation_energy_eV": {"ωB97M-V": 8.49, "PBE0-D3(BJ)": 8.19, "r²SCAN-D4": 8.05, "B2GP-PLYP-D3(BJ)": 8.35, "CCSD(T)": 8.32}, "Hartree–Fock_orbitals_[binding_eV,kinetic_eV,electrons]": [[8.3, 26.4, 1, "moved to the ionisation energy"], [9.4, 25.3, 2], [10.0, 22.3, 2], [10.2, 19.3, 1], [12.6, 30.6, 1], [13.8, 44.9, 1], [14.4, 57.2, 2], [15.1, 49.2, 2], [23.9, 16.0, 1], [24.4, 15.4, 1], [59.7, 57.6, 2], [61.4, 56.5, 1], [67.2, 55.9, 3], [106.4, 43.2, 1], [111.3, 42.1, 1]], "BEB_cross_section_Å²": {"10 eV": 0.28, "12 eV": 1.33, "15 eV": 2.9, "20 eV": 5.23, "30 eV": 7.86, "50 eV": 9.5, "70 eV": 9.54, "100 eV": 8.97, "200 eV": 6.86, "500 eV": 3.94, "1000 eV": 2.37}, "its_peak": {"eV": 60, "Å²": 9.6}, "BEB_rate_coefficient_for_Maxwellian_electrons_m³_per_s": {"kT = 2 eV": {"value": 6e-16, "with_the_methods'_highest_and_lowest_ionisation_energies": [6e-16, 6.6e-16]}, "kT = 3 eV": {"value": 3.9e-15, "with_the_methods'_highest_and_lowest_ionisation_energies": [3.9e-15, 4.2e-15]}, "kT = 5 eV": {"value": 2e-14, "with_the_methods'_highest_and_lowest_ionisation_energies": [2e-14, 2.1e-14]}, "kT = 10 eV": {"value": 8.5e-14, "with_the_methods'_highest_and_lowest_ionisation_energies": [8.5e-14, 8.7e-14]}}, "on_G₀W₀'s_levels": {"G₀W₀_levels_[binding_eV,kinetic_eV,electrons,make-up]": [[8.0, 25.9, 1, "58% Os 6s, 34% Os 5d"], [8.7, 33.3, 2, "68% S 3p, 30% Os 5d"], [9.9, 25.2, 1, "59% Os 6s, 25% Os 5d"], [10.2, 28.2, 2, "56% S 3p, 42% Os 5d"], [11.2, 55.1, 2, "100% Os 5d"], [11.7, 31.3, 1, "58% S 3p, 30% Os 5d"], [12.2, 39.6, 2, "69% Os 5d, 30% S 3p"], [12.5, 36.8, 1, "46% S 3p, 45% Os 5d"], [20.4, 15.5, 1, "83% S 3s"], [21.2, 15.0, 1, "85% S 3s"], [55.5, 57.1, 3, "99% Os 5p", "DFT's"], [58.2, 56.6, 3, "99% Os 5p", "DFT's"], [96.5, 43.7, 1, "99% Os 5s", "DFT's"], [98.6, 43.4, 1, "99% Os 5s", "DFT's"]], "BEB_cross_section_Å²": {"10 eV": 0.5, "12 eV": 1.58, "15 eV": 3.58, "20 eV": 6.13, "30 eV": 9.07, "50 eV": 10.8, "70 eV": 10.9, "100 eV": 10.2, "200 eV": 7.77, "500 eV": 4.45, "1000 eV": 2.67}, "its_peak": {"eV": 60, "Å²": 10.9}, "BEB_rate_coefficient_for_Maxwellian_electrons_m³_per_s": {"kT = 2 eV": 7.8e-16, "kT = 3 eV": 4.9e-15, "kT = 5 eV": 2.4e-14, "kT = 10 eV": 1e-13}, "agreement": "Its first level, at 8.03 eV, is 6% below ωB97M-V's vertical ionisation energy without its spin–orbit shift. Its peak is 14% above that on Hartree–Fock's levels, and its rate at kT = 3 eV is 24% above theirs."}, "in_ωB97M-V": {"dipole_moment_D": 3.11, "mean_polarisability_Å³": 10.4}, "atoms_in_ωB97X-D3(BJ)_Å": "Os 0.000 0.000 0.000; S -0.923 -1.816 -0.351", "run_times": ["ωB97X-D3(BJ) relaxations of a neutral species, with its vibrations, and its single points in four functionals and with spin–orbit coupling, and its ions at that structure, its Hartree–Fock orbitals and its dipole in small fields, in PySCF (2 atoms): 388 s on 4 vCPUs (AMD EPYC).", "ωB97X-D3(BJ) single points of a neutral and its cation, with the neutral's Hartree–Fock orbitals and G0W0 levels, in PySCF (2 atoms): 29 s on 4 vCPUs (AMD EPYC)."]}